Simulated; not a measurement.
{"formula": "YVO4", "space_group": "I4_1/a", "property": "large polarons", "method": {"name": "r²SCAN, by Fröhlich's model and Feynman's solution of it, from the band masses, the Born charges and the vibrations at Γ", "program": "dft", "known_error": "In our tests on six simple semiconductors and halides, the electrons' coupling lay within 20% of the value that follows from measurements in five (listed by Devreese, arXiv:cond-mat/0004497) and was half of it in CuCl (whose measured phonon we took from memory), and holes, edges of d or f bands and compounds of Pb, Bi or Po weren't tested."}, "notes": ["Masses are in electron masses, at the polar phonons' energy from each band edge, and α is the Fröhlich coupling. The model leaves out short-range forces, which can trap a carrier whatever its α.", "The remaining notes are on the crystal's structure and ground state.", "A real form can lie above another if it is made at high pressure or temperature. DFT can also misrank two forms, as r²SCAN puts rutile above anatase, and hcp Co above bcc.", "In our tests on thirteen oxides of pentavalent V, the gap in r²SCAN was from 13% narrower than the measured one to 30% wider, and more often wider."], "caution": "Some of these results are doubtful; see the notes after them.", "values": {"electron_frohlich_coupling": 4.37, "electron_polaron_binding_meV": 313, "electron_polaron_mass_m_e": 13, "hole_frohlich_coupling": 3.98, "hole_polaron_binding_meV": 283, "hole_polaron_mass_m_e": 9.6, "mean_longitudinal_polar_phonon_meV": 67}, "structure": {"origin_choice": 2, "cell": {"a": 5.027, "c": 11.205}, "sites": [["Y", "4a", 0, 0.25, 0.125], ["V", "4b", 0, 0.25, 0.625], ["O", "16f", 0.1447, 0.0034, 0.2946]], "relaxed_in": "r²SCAN", "starting_structure": "a calculated one from the Materials Project"}, "ground_state": {"method": "r²SCAN", "program": "dft", "energy_above_hull_meV_per_atom": 23, "magnetic_order": "none"}, "notes_on_the_results": {"notes": ["ε∞ is 4.59 and ε₀ is 15.6, and 1/ε∞ − 1/ε₀, as a mean over directions, is 0.153. The longitudinal polar modes that screen most lie between 37 and 114 meV. One mean stands for them only roughly.", "Electrons, at Γ: the conductivity mass is 3.4, and α uses ⟨√m⟩² = 3.8. Summed over the polar modes, α is 4.37, and with a mean phonon of 67 meV the length √(ħ/2mω) is 3.9 Å. The polaron is bound by 313 meV, and its mass is 13. With the band's anisotropy, the coupling is taken to add to the polaron's mass as α = 4.92 would in a round band. By direction and band, the masses run from about 2.5 to 9.8 or more, so one mass stands for them only roughly. So heavy a carrier, with so short a length, may really be a small polaron, which this model doesn't describe. Another valley, 0.10 eV further from the gap, is left out.", "Holes, at Γ: the conductivity mass is 2.9, and α uses ⟨√m⟩² = 3.1, over 2 bands. Summed over the polar modes, α is 3.98, and with a mean phonon of 67 meV the length √(ħ/2mω) is 4.3 Å. The polaron is bound by 283 meV, and its mass is 9.6. With the band's anisotropy, the coupling is taken to add to the polaron's mass as α = 4.69 would in a round band. The bands' mixing, which is left out, would make the polaron heavier. By direction and band, the masses run from about 1.2 to 9.2 or more, so one mass stands for them only roughly. So heavy a carrier, with so short a length, may really be a small polaron, which this model doesn't describe.", "The remaining notes are on the crystal's structure and ground state.", "The crystal lies 23 meV per atom above another structure of this formula, a measured one (COD 9009764) in space group I4_1/amd."]}, "run_times": {"this_property": ["r²SCAN DFPT Γ-point phonons, permittivity and Born charges with their ground state (12 atoms, 75 k-points): 56 s on 16 vCPUs (AMD EPYC).", "r²SCAN single point with band energies, 7 runs (12 atoms, 75 k-points): from 5 s (bands at 49 k-points) to 9 s (bands at 15 k-points) on 4 vCPUs, summing to 54 s.", "Together these used 19 vCPU-minutes."]}}